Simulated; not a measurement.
{"formula": "C17H12ClNO", "space_group": "P-1", "property": "electric field gradients and quadrupole couplings", "method": {"name": "r²SCAN+rVV10", "program": "dft", "known_error": "In our tests on 74 crystals, 83 quadrupole couplings of various elements lay typically 10% from the measured ones, and within 25% four times in five, though small ones can be far off."}, "notes": ["The gradients are for atoms at rest. Vzz is the tensor's principal value of largest size. A coupling is the size of eQVzz/h, for the isotope's tabulated quadrupole moment Q (Stone, IAEA, INDC(NDS)-0833, 2021). A site's number counts its element's sites in the structure's order.", "Our tests had no ²H, and no ¹⁴N in a molecule. Where water or a CH₃, NH₃ or NH₄ group turns, a measured coupling is an average, and can be far smaller.", "The remaining notes are on the crystal's structure and ground state.", "In a crystal of molecules, the gap in r²SCAN+rVV10 was typically 35 to 45% narrower than by G₀W₀ in our tests."], "caution": "Some of these results are doubtful; see the notes after them.", "structure": {"cell": {"a": 7.114, "b": 8.694, "c": 10.382, "alpha": 93.39, "beta": 95.69, "gamma": 88.73}, "sites": [["C", "2i", 0.0132, 0.2532, 0.0617], ["C", "2i", 0.0336, 0.7374, 0.0731], ["C", "2i", 0.0688, 0.3277, 0.3431], ["C", "2i", 0.0811, 0.3443, 0.857], ["C", "2i", 0.108, 0.3267, 0.4767], ["C", "2i", 0.1697, 0.3269, 0.1221], ["C", "2i", 0.2056, 0.8122, 0.1356], ["C", "2i", 0.2147, 0.8747, 0.2635], ["C", "2i", 0.2163, 0.3287, 0.2632], ["C", "2i", 0.2462, 0.418, 0.9174], ["C", "2i", 0.294, 0.3278, 0.5328], ["C", "2i", 0.3641, 0.822, 0.0673], ["C", "2i", 0.3769, 0.9451, 0.3217], ["C", "2i", 0.4029, 0.3309, 0.3199], ["C", "2i", 0.4405, 0.3294, 0.4536], ["C", "2i", 0.4673, 0.0485, 0.7486], ["C", "2i", 0.4721, 0.109, 0.8754], ["H", "2i", -0.0084, 0.3291, 0.5368], ["H", "2i", 0.0468, 0.3596, 0.7547], ["H", "2i", 0.0765, 0.6667, 0.6995], ["H", "2i", 0.0714, 0.8132, 0.8817], ["H", "2i", 0.0917, 0.8724, 0.3171], ["H", "2i", 0.3253, 0.3313, 0.6373], ["H", "2i", 0.3492, 0.1024, 0.9283], ["H", "2i", 0.3617, 0.7711, 0.9692], ["H", "2i", 0.3806, 0.9963, 0.4194], ["H", "2i", 0.4058, 0.4544, 0.0914], ["H", "2i", 0.4143, 0.6694, 0.5034], ["H", "2i", 0.4809, 0.6671, 0.7398], ["O", "2i", 0.3556, 0.4939, 0.8595], ["N", "2i", 0.2825, 0.4033, 0.0497], ["Cl", "2i", 0.2603, 0.9637, 0.6773]], "relaxed_in": "r²SCAN+rVV10", "starting_structure": "a measured one from the Crystallography Open Database"}, "values": {"sites": {"C1": {"Vzz_1e21_V_per_m2": 1.44, "asymmetry": 0.15}, "C2": {"Vzz_1e21_V_per_m2": 3.6, "asymmetry": 0.27}, "C3": {"Vzz_1e21_V_per_m2": 2.9, "asymmetry": 0.18}, "C4": {"Vzz_1e21_V_per_m2": 1.47, "asymmetry": 0.41}, "C5": {"Vzz_1e21_V_per_m2": 2.91, "asymmetry": 0.2}, "C6": {"Vzz_1e21_V_per_m2": -3.0, "asymmetry": 0.66}, "C7": {"Vzz_1e21_V_per_m2": 2.47, "asymmetry": 0.41}, "C8": {"Vzz_1e21_V_per_m2": 2.88, "asymmetry": 0.05}, "C9": {"Vzz_1e21_V_per_m2": 2.2, "asymmetry": 0.71}, "C10": {"Vzz_1e21_V_per_m2": -2.81, "asymmetry": 0.91}, "C11": {"Vzz_1e21_V_per_m2": 3.26, "asymmetry": 0.03}, "C12": {"Vzz_1e21_V_per_m2": 2.9, "asymmetry": 0.02}, "C13": {"Vzz_1e21_V_per_m2": 2.64, "asymmetry": 0.26}, "C14": {"Vzz_1e21_V_per_m2": 3.03, "asymmetry": 0.14}, "C15": {"Vzz_1e21_V_per_m2": 3.03, "asymmetry": 0.12}, "C16": {"Vzz_1e21_V_per_m2": -3.64, "asymmetry": 0.72}, "C17": {"Vzz_1e21_V_per_m2": 2.58, "asymmetry": 0.23}, "H1": {"Vzz_1e21_V_per_m2": 2.9, "asymmetry": 0.07, "isotope": "2H", "quadrupole_coupling_size_MHz": 0.201, "highest_NQR_line_MHz": 0.154}, "H2": {"Vzz_1e21_V_per_m2": 2.95, "asymmetry": 0.08, "isotope": "2H", "quadrupole_coupling_size_MHz": 0.204, "highest_NQR_line_MHz": 0.157}, "H3": {"Vzz_1e21_V_per_m2": 2.82, "asymmetry": 0.07, "isotope": "2H", "quadrupole_coupling_size_MHz": 0.195, "highest_NQR_line_MHz": 0.15}, "H4": {"Vzz_1e21_V_per_m2": 2.91, "asymmetry": 0.1, "isotope": "2H", "quadrupole_coupling_size_MHz": 0.201, "highest_NQR_line_MHz": 0.156}, "H5": {"Vzz_1e21_V_per_m2": 2.86, "asymmetry": 0.06, "isotope": "2H", "quadrupole_coupling_size_MHz": 0.198, "highest_NQR_line_MHz": 0.151}, "H6": {"Vzz_1e21_V_per_m2": 2.81, "asymmetry": 0.07, "isotope": "2H", "quadrupole_coupling_size_MHz": 0.194, "highest_NQR_line_MHz": 0.149}, "H7": {"Vzz_1e21_V_per_m2": 2.87, "asymmetry": 0.07, "isotope": "2H", "quadrupole_coupling_size_MHz": 0.198, "highest_NQR_line_MHz": 0.152}, "H8": {"Vzz_1e21_V_per_m2": 2.82, "asymmetry": 0.07, "isotope": "2H", "quadrupole_coupling_size_MHz": 0.195, "highest_NQR_line_MHz": 0.15}, "H9": {"Vzz_1e21_V_per_m2": 2.88, "asymmetry": 0.07, "isotope": "2H", "quadrupole_coupling_size_MHz": 0.199, "highest_NQR_line_MHz": 0.153}, "H10": {"Vzz_1e21_V_per_m2": 2.55, "asymmetry": 0.2, "isotope": "2H", "quadrupole_coupling_size_MHz": 0.176, "highest_NQR_line_MHz": 0.141}, "H11": {"Vzz_1e21_V_per_m2": 2.9, "asymmetry": 0.06, "isotope": "2H", "quadrupole_coupling_size_MHz": 0.201, "highest_NQR_line_MHz": 0.153}, "H12": {"Vzz_1e21_V_per_m2": 2.82, "asymmetry": 0.09, "isotope": "2H", "quadrupole_coupling_size_MHz": 0.195, "highest_NQR_line_MHz": 0.15}, "O": {"Vzz_1e21_V_per_m2": -13.0, "asymmetry": 0.74, "isotope": "17O", "quadrupole_coupling_size_MHz": 8.02, "highest_NQR_line_MHz": 2.22}, "N": {"Vzz_1e21_V_per_m2": -4.32, "asymmetry": 0.66, "isotope": "14N", "quadrupole_coupling_size_MHz": 2.13, "highest_NQR_line_MHz": 1.95}, "Cl": {"Vzz_1e21_V_per_m2": 34.3, "asymmetry": 0.12, "Vzz_axis": "towards a neighbouring C", "isotope": "35Cl", "quadrupole_coupling_size_MHz": 67.8, "highest_NQR_line_MHz": 34.0}}}, "ground_state": {"method": "r²SCAN+rVV10", "program": "dft", "energy_above_hull_meV_per_atom": 215, "magnetic_order": "none"}, "notes_on_the_results": {"notes": ["By Löwdin's projections, Cl's p orbital along the axis of Vzz holds 1.28 electrons, and the two across it 1.93 each on average. These counts move charge from anions to cations, so they compare only between sites with like neighbours, and to about 0.03 electron. In our tests such counts followed large changes of a gradient, but not always those of about 10%.", "Where the asymmetry is near 1, Vzz's sign and axis say little.", "The remaining notes are on the crystal's structure and ground state.", "Its volume ends 7% smaller than in the measured structure from which it began. The calculation leaves out thermal and zero-point expansion."]}, "run_times": {"this_property": ["r²SCAN+rVV10 single point with electric field gradients (64 atoms, 72 k-points): 64 s on 16 vCPUs (Intel Xeon).", "r²SCAN+rVV10 single point (64 atoms, 72 k-points): 76 s on 16 vCPUs (Intel Xeon).", "Together these used 37 vCPU-minutes."]}}